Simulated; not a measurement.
{"formula": "La2ScCrSe6", "space_group": "P2_1/c", "property": "dielectric response", "method": {"name": "r²SCAN finite displacements for the vibrations and the Born charges, by forces and Berry phases, and PBEsol+U (U = 2.8 eV on Cr) perturbation theory for the electronic permittivity, at 0 K, in its magnetic order", "program": "dft", "known_error": "In our tests on magnetic insulators, nearly all with a U, PBEsol's electronic permittivity on its own structures was typically 17% above the measured one (17 crystals, whose mean errors ran from 5 to 40%), and in CrN, where it stood in as it does here, both permittivities were about 35% above those of one measured film."}, "notes": ["The remaining notes are on the crystal's structure and ground state.", "r²SCAN can choose the wrong magnetic order, or give one to a crystal that really has none."], "caution": "Some of these results are doubtful; see the notes after them.", "structure": {"cell": {"a": 6.739, "b": 7.424, "c": 11.892, "beta": 123.77}, "sites": [["La", "4e", 0.2909, 0.101, 0.752], ["Sc", "2a", 0, 0, 0], ["Cr", "2d", 0.5, 0, 0.5], ["Se", "4e", 0.1439, 0.0222, 0.2574], ["Se", "4e", 0.2372, 0.6822, 0.0527], ["Se", "4e", 0.3813, 0.1946, 0.0535]], "relaxed_in": "r²SCAN", "starting_structure": "a calculated one from the Alexandria database"}, "values": {"static_permittivity": null, "electronic_permittivity": null, "ionic_permittivity": null, "refractive_index": null, "principal_refractive_indices": null, "birefringence": null, "reflectance_below_the_gap": null, "electronic_polarisability_Å3_per_formula_unit": null, "static_permittivity_tensor": null, "electronic_permittivity_tensor": null, "born_charges_e": null, "infrared_active_frequencies_cm-1": null, "permittivity_that_each_adds": null, "other_optical_frequencies_cm-1": null, "highest_polar_longitudinal_frequency_cm-1": null}, "ground_state": {"method": "r²SCAN", "program": "dft", "energy_above_hull_meV_per_atom": 21, "magnetic_order": "ferromagnetic"}, "notes_on_the_results": {"notes": ["Those differ slightly, which adds to the error of any difference between the runs, and can by itself fail a check.", "Perturbation theory here doesn't take r²SCAN with spin, so the electronic permittivity is PBEsol+U's, on the same structure. HSE06 gave no electronic permittivity. The response to a field didn't converge with the k-points of our usual mesh, and no finer one was run. So PBEsol stood in for HSE06, with a U of 2.8 eV on Cr. In our tests PBEsol+U's value was 8 to 34% above HSE06's in seven magnets, and 81% in one with a narrow gap, so it doesn't compare well with another crystal's in HSE06.", "The numbers that follow are only as calculated, and are too unsure to count as results. In PBEsol+U the least direct gap is only 0.28 eV, under our limit of 0.3 eV, below which the response to a field may not be converged.", "Electronic permittivity ε∞, with the ions held: 13.88 along b, and from 11.90 to 13.15 in the plane of a and c, with a mean of 12.98. Well below the gap and above the vibrations, the mean gives a refractive index of 3.602, and the birefringence is 0.275.", "Born charges in e, as means over directions: La +4.25, Sc +4.77 (principal values +4.13, +4.84 and +5.34), Cr +3.02 (principal values +2.53, +3.08 and +3.46), Se1 −2.73 (principal values −3.72, −2.80 and −1.67), Se2 −2.69 (principal values −3.87, −2.23 and −1.97), Se3 −2.73 (principal values −3.88, −2.33 and −1.98).", "Static permittivity, with the ions free and the cell held: 26.6 along b, and from 23.6 to 25.8 in the plane of a and c, with a mean of 25.3. Of the 12.4 that the ions add to the mean permittivity, 1.57 comes from the vibration at 196 cm⁻¹ (kinetic energy 50% Se, 28% Cr and 22% Sc), 1.50 from that at 164 cm⁻¹ (68% Se and 22% La) and 1.13 from that at 100 cm⁻¹ (50% La, 30% Se and 10% Cr). The lowest vibration that adds 0.1 or more is at 68 cm⁻¹ (57% Se and 37% La), and adds 0.82. The polar vibrations' mean frequency, weighted by what each adds and taken over inverse squares, is 125 cm⁻¹.", "Optical vibrations at Γ, without the longitudinal shift, run from 49 to 255 cm⁻¹, and number 57. The lowest optical vibration's kinetic energy is 54% Se and 36% La, and the highest one's 50% Cr and 43% Sc. With the field that a long polar wave brings, the highest frequency in any direction is 271 cm⁻¹, and that vibration's kinetic energy is 52% Sc, 32% Se and 14% Cr.", "A comparison in PBEsol, with a U of 2.8 eV on Cr, on the crystal relaxed again, gave no result. In PBEsol+U the least direct gap is only 0.19 eV, under our limit of 0.3 eV, below which the response to a field may not be converged. That relaxation, and any run in PBEsol with phonons or Berry phases, count in this record's times, but not in its values.", "The remaining notes are on the crystal's structure and ground state.", "Without a U, the gap in r²SCAN of a compound with moments on an open d shell can be several times too narrow."]}, "run_times": {"this_property": ["r²SCAN finite-difference Γ-point phonons with their ground state (20 atoms, 90 k-points, spin-polarised): 42 min on 16 vCPUs (Intel Xeon).", "r²SCAN single point with Berry-phase polarisation, 31 runs (20 atoms, 120 k-points, spin-polarised): 92 s to 3.9 min each on 16 vCPUs (Intel Xeon), summing to 91 min.", "HSE06 single point (20 atoms, 24 k-points, spin-polarised): 2.3 min on 16 vCPUs (Intel Xeon).", "HSE06 DFPT permittivity and Born charges with their ground state (20 atoms, 24 k-points, spin-polarised): 48 min on 32 vCPUs (AMD EPYC).", "PBEsol+U single point, 18 runs (20 atoms, spin-polarised): from 20 s (12 k-points, light settings) to 71 s (24 k-points) on 4 vCPUs (Intel Xeon), summing to 11 min.", "PBEsol+U single point, 3 runs (20 atoms, spin-polarised): from 29 s (90 k-points) to 45 s (96 k-points) on 16 vCPUs (Intel Xeon), summing to 1.8 min.", "PBEsol+U search for the lowest filling of the orbitals, 3 runs (20 atoms, spin-polarised, light settings): from 28 s to 33 s (both of those: 6 k-points) on 4 vCPUs (Intel Xeon), summing to 90 s.", "PBEsol+U single point with band energies, 6 runs (20 atoms, 90 k-points, spin-polarised): from 40 s (bands at 10 k-points) to 2.2 min (bands at 98 k-points) on 16 vCPUs (Intel Xeon), summing to 7.3 min.", "PBEsol+U DFPT permittivity and Born charges with their ground state (20 atoms, 90 k-points, spin-polarised): 54 min on 32 vCPUs (Intel Xeon).", "PBEsol+U DFPT permittivity and Born charges with their ground state (20 atoms, 288 k-points, further k-points of its own for the field's response, spin-polarised): 31 min on 16 vCPUs (Intel Xeon).", "PBEsol+U relaxation (20 atoms, 36 k-points, spin-polarised, 5 steps): 46 s on 16 vCPUs (Intel Xeon).", "Together these used 102 vCPU-hours."]}}